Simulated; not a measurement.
{"formula": "Ti2NiIn", "space_group": "P4/mmm", "property": "magnetic moments under pressure", "method": {"name": "r²SCAN, from cells of slightly less and more volume with the shape and atoms relaxed, at 0 K", "program": "dft", "known_error": "In our tests of r²SCAN on three strongly magnetic metals, the net moment's fall with pressure was within 12% of the measured one in two of them, but three times too small in YFe₂, and in 29 crystals whose d ln m/d ln V was 1 or more, another meta-GGA found no magnetic order in half, and typically differed by a factor of two in the rest."}, "notes": ["The remaining notes are on the crystal's structure and ground state.", "r²SCAN can give a metal moments that are too large, or that the real one lacks, and can choose the wrong order."], "structure": {"cell": {"a": 2.885, "c": 7.804}, "sites": [["Ti", "2g", 0, 0, 0.2076], ["Ni", "1c", 0.5, 0.5, 0], ["In", "1d", 0.5, 0.5, 0.5]], "relaxed_in": "r²SCAN", "starting_structure": "a calculated one from the Alexandria database"}, "values": {"log_moment_slope_with_log_volume": 1.36, "hydrostatic_bulk_modulus_GPa": 121}, "ground_state": {"method": "r²SCAN", "program": "dft", "energy_above_hull_meV_per_atom": 82, "magnetic_order": "antiferromagnetic"}, "notes_on_the_results": {"notes": ["With 2% less and more volume (steps of 0.02 in ln V), and the shape and atoms relaxed, in the same magnetic order, the pressure changes by +2.53 and −2.30 GPa, which is a bulk modulus of 121 GPa. Each 1% of volume changes a by 0.36% and c by 0.29%.", "The integral of the spin density's size, which is 0.45 μB per atom, changes by −2.63% when squeezed and by +2.82% when stretched, so d ln m/d ln V is 1.36."]}, "run_times": {"this_property": ["r²SCAN relaxation in a fixed cell, 7 runs (4 atoms, 3,072 k-points, spin-polarised): from 16 s (1 step) to 55 s (3 steps) on 16 vCPUs (Intel Xeon), summing to 3.6 min."]}}